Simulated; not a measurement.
{"formula": "C13H19ClO3", "space_group": "P2_1", "property": "Bader charges", "method": {"name": "r²SCAN+rVV10, with Bader's analysis of the density", "program": "our DFT code", "known_error": "In our tests on over 100 crystals, our DFT code's and VASP's mean charges of an element differed by 0.01 e in the median, and by about 0.3 e at most, in perchlorates, where our DFT code's match a calculation with all the electrons."}, "notes": ["Sites are numbered by element in the order of the structure's list, and are given only where an element's atoms differ by 0.05 e or more.", "A Bader charge is not an oxidation state: in a salt it's usually smaller, and in an alloy it also counts how the atoms share the space.", "Our own script averages the atoms' charges, and gives any maximum of the density on a bond between two like atoms of a non-metal or metalloid to those atoms.", "The remaining notes are on the crystal's structure and ground state.", "In a crystal of molecules, the gap in r²SCAN+rVV10 was typically 35 to 45% narrower than by G₀W₀ in our tests."], "structure": {"cell": {"a": 7.18, "b": 6.843, "c": 12.274, "beta": 92.24}, "sites": [["C", "2a", -0.0041, 0, 0.1567], ["C", "2a", 0.0082, 0.7861, 0.1972], ["C", "2a", 0.1813, 0.7899, 0.5187], ["C", "2a", 0.1863, 0.9646, 0.5949], ["C", "2a", 0.1981, 0.0806, 0.1727], ["C", "2a", 0.2129, 0.7662, 0.237], ["C", "2a", 0.2216, 0.1008, 0.295], ["C", "2a", 0.2355, 0.8882, 0.3416], ["C", "2a", 0.2369, 0.2641, 0.1096], ["C", "2a", 0.2945, 0.8157, 0.037], ["C", "2a", 0.3167, 0.8934, 0.1532], ["C", "2a", 0.3703, 0.7232, 0.4829], ["C", "2a", 0.4753, 0.4233, 0.8217], ["H", "2a", 0.0261, 0.182, 0.8679], ["H", "2a", 0.0451, 0.5095, 0.9298], ["H", "2a", 0.0867, 0.258, 0.7378], ["H", "2a", 0.0459, 0.0104, 0.6129], ["H", "2a", 0.1033, 0.5878, 0.7994], ["H", "2a", 0.0978, 0.6718, 0.5514], ["H", "2a", 0.1352, 0.3771, 0.1279], ["H", "2a", 0.1503, 0.7968, 0.0082], ["H", "2a", 0.2282, 0.2365, 0.0218], ["H", "2a", 0.2632, 0.0863, 0.5612], ["H", "2a", 0.2639, 0.617, 0.2482], ["H", "2a", 0.3638, 0.6739, 0.0321], ["H", "2a", 0.3613, 0.914, 0.9802], ["H", "2a", 0.3627, 0.5748, 0.4494], ["H", "2a", 0.3753, 0.3221, 0.1309], ["H", "2a", 0.4031, 0.2828, 0.8208], ["H", "2a", 0.4164, 0.5137, 0.8851], ["H", "2a", 0.4821, 0.7332, 0.545], ["H", "2a", 0.4437, 0.494, 0.7437], ["O", "2a", 0.0935, 0.853, 0.4173], ["O", "2a", 0.2232, 0.2477, 0.3495], ["O", "2a", 0.4067, 0.8621, 0.3991], ["Cl", "2a", 0.3009, 0.8999, 0.7232]], "relaxed_in": "r²SCAN+rVV10", "starting_structure": "a measured one from the Crystallography Open Database"}, "values": {"mean_charges_e": {"C": 0.23, "H": 0.03, "O": -1.13, "Cl": -0.32}, "charges_of_unlike_sites_e": {"C1": -0.02, "C2": 0.0, "C3": 0.49, "C4": 0.09, "C5": 0.01, "C6": 0.0, "C7": 1.04, "C8": 1.0, "C9": -0.02, "C10": -0.02, "C11": 0.05, "C12": 0.45, "C13": -0.03, "H1": 0.0, "H2": 0.01, "H3": 0.04, "H4": 0.1, "H5": 0.04, "H6": 0.08, "H7": 0.02, "H8": 0.01, "H9": 0.01, "H10": 0.09, "H11": 0.05, "H12": 0.01, "H13": 0.0, "H14": 0.05, "H15": 0.02, "H16": 0.02, "H17": 0.0, "H18": 0.09, "H19": 0.03, "O1": -1.08, "O2": -1.2, "O3": -1.1}, "mean_basin_volumes_Å3": {"C": 7.5, "H": 6.5, "O": 15.1, "Cl": 30.9}}, "ground_state": {"method": "r²SCAN+rVV10", "program": "our DFT code", "energy_above_hull_meV_per_atom": 172, "magnetic_order": "none"}, "notes_on_the_results": {"notes": ["The remaining notes are on the crystal's structure and ground state.", "Its volume ends 7% smaller than in the measured structure from which it began. The calculation leaves out thermal and zero-point expansion."]}, "run_times": {"this_property": ["Our DFT code, r²SCAN+rVV10 single point with Bader charges (72 atoms, 64 k-points): 57 s on 16 vCPUs (Intel Xeon)."]}}